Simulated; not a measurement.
{"formula": "La2Pd6SiB", "space_group": "R-3m", "property": "electric field gradients and quadrupole couplings", "method": {"name": "r²SCAN", "program": "our DFT code", "known_error": "In our tests on 74 crystals, 83 quadrupole couplings of various elements lay typically 10% from the measured ones, and within 25% four times in five, though small ones can be far off."}, "notes": ["The gradients are for atoms at rest. Vzz is the tensor's principal value of largest size. A coupling is the size of eQVzz/h, for the isotope's tabulated quadrupole moment Q (Stone, IAEA, INDC(NDS)-0833, 2021).", "The gradient at Pd is what is left of large parts that cancel. In our repeats of gradients over 0.3 × 10²¹ V/m² that passed our other checks, our DFT code's and VASP's sizes differed by over a quarter at 3 of 36 sites of Pd and 12 of 55 of Pt."], "caution": "Some of these results are doubtful; see the notes after them.", "structure": {"cell": {"a": 5.791, "c": 18.681}, "sites": [["La", "6c", 0, 0, 0.2754], ["Pd", "18h", 0.1615, 0.8385, 0.1027], ["Si", "3a", 0, 0, 0], ["B", "3b", 0, 0, 0.5]], "relaxed_in": "r²SCAN", "starting_structure": "a calculated one from the Alexandria database"}, "values": {"sites": {"La": {"Vzz_1e21_V_per_m2": -0.32, "asymmetry": 0.0, "isotope": "139La", "quadrupole_coupling_size_MHz": 1.59, "highest_NQR_line_MHz": 0.341}, "Pd": {"Vzz_1e21_V_per_m2": 10.3, "asymmetry": 0.69, "isotope": "105Pd", "quadrupole_coupling_size_MHz": 164, "highest_NQR_line_MHz": 45.7}, "Si": {"Vzz_1e21_V_per_m2": -3.13, "asymmetry": 0.0}, "B": {"Vzz_1e21_V_per_m2": -0.04, "asymmetry": 0.0, "Vzz_axis": "along c", "isotope": "11B", "quadrupole_coupling_size_MHz": 0.041, "highest_NQR_line_MHz": 0.02}}}, "ground_state": {"method": "r²SCAN", "program": "our DFT code", "energy_above_hull_meV_per_atom": 77, "magnetic_order": "none"}, "notes_on_the_results": {"notes": ["By Löwdin's projections, B's p orbital along the axis of Vzz holds 0.92 electrons, and the two across it 0.88 each on average. These counts move charge from anions to cations, so they compare only between sites with like neighbours, and to about 0.03 electron. In our tests an imbalance of under 0.2 electron followed the gradient poorly.", "At La, Pd and Si, a coarser mesh of k-points may change the gradient by up to a quarter, or by 0.04 × 10²¹ V/m² where it is small."]}, "run_times": {"this_property": ["Our DFT code, r²SCAN single point with electric field gradients, 2 runs (10 atoms): 20 s (2,560 k-points) and 22 s (11×11×11 k-mesh) on 16 vCPUs (Intel Xeon).", "Our DFT code, r²SCAN single point (10 atoms, 675 k-points): 29 s on 4 vCPUs (AMD EPYC).", "Together these used 13 vCPU-minutes."]}}